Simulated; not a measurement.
{"formula": "Cd2InPaO6", "space_group": "R3", "property": "refractive index and optical absorption", "method": {"name": "r²SCAN by independent particles, moved to HSE06's gap, without excitons, local fields, phonons or spin–orbit coupling", "program": "dft", "known_error": "In our tests on 54 crystals with direct gaps over 1.2 eV, it missed the refractive index measured below the gap by 3% on average, while Abbe numbers were about a quarter too high, and absorption near the edge was often only half the measured."}, "notes": ["If p, d or f levels of Pa form a band edge, spin–orbit coupling mixes them, which can brighten a weak or forbidden transition, though not one that parity forbids, and can shrink the spread between polarisations. r²SCAN misplaces the f levels of Pa, so the transitions from or to them are unreliable.", "The onsets share the error of HSE06's gap. In our three tests on gaps that end in an empty f level, HSE06 without spin–orbit coupling lay 0 to 1.1 eV above the measured optical gap.", "The remaining notes are on the crystal's structure and ground state.", "Few compounds of Pa have been made, so a missing competing phase is likelier than usual.", "Where empty 5f levels set the gap, that in r²SCAN can be far narrower than a hybrid functional's, and we haven't tested it against measurement.", "With spin–orbit coupling a gap in r²SCAN is usually too narrow, so it needn't be nearer the real one than the gap without."], "values": {"refractive_index_at_long_wavelengths": 2.05, "electronic_permittivity": 4.2, "refractive_index_at_589_nm": 2.1, "refractive_index_at_589_nm_by_polarisation": {"across c": 2.11, "along c": 2.07}, "birefringence_at_long_wavelengths": 0.033, "birefringence_at_589_nm": 0.036, "abbe_number": 30, "onset_of_direct_absorption_at_1_per_μm_eV": 4.52, "onset_above_band_gap_eV": 0.98, "onset_of_direct_absorption_at_10_per_μm_eV": 4.97, "direct_absorption_at_589_nm_per_μm": 0, "efficiency_of_an_ideal_solar_cell_0.5_μm_thick_by_direct_absorption_percent": 0.0}, "structure": {"cell": {"a": 5.678, "c": 14.945}, "sites": [["Cd", "3a", 0, 0, 0], ["Cd", "3a", 0, 0, 0.4992], ["In", "3a", 0, 0, 0.7191], ["Pa", "3a", 0, 0, 0.2185], ["O", "9b", 0.051, 0.6977, 0.2912], ["O", "9b", 0.0525, 0.3516, 0.7909]], "relaxed_in": "r²SCAN", "starting_structure": "a calculated one from the Alexandria database"}, "ground_state": {"method": "r²SCAN", "program": "dft", "energy_above_hull_meV_per_atom": 52, "magnetic_order": "none"}, "notes_on_the_results": {"notes": ["Every transition is moved up by 0.96 eV, which makes the least direct gap 3.84 eV, as in HSE06. The band gap in HSE06 is 3.54 eV, and without phonons nothing is absorbed between the two.", "The transition across r²SCAN's least direct gap, at Γ, is weak: its Kane energy 2|p|²/m is 0.09 eV, as a mean over polarisations (0.13 across c and 0.00 along c). That is summed over the 2 transitions within about 0.03 eV of the lowest. The first transition at that point whose mean Kane energy is 1 eV or more lies 0.95 eV higher.", "Direct absorption that is under 1 per μm, but can still matter in a thick piece, begins at the least direct gap of 3.84 eV.", "Some polarisation reaches 1 per μm at 4.49 eV, and at 4.58 eV all of them do, a spread of 0.10 eV. By axis, it is first reached at 4.49 eV across c and 4.58 eV along c.", "Up to 11 eV, the mean ε₂, smoothed by 0.1 eV, has peaks of 5.2 at 7.4 eV and 4.1 at 10.2 eV.", "Spin–orbit coupling, which is left out, narrows the band gap by 0.12 eV, but hardly changes the least direct one."]}, "run_times": {"this_property": ["HSE06 single point (10 atoms, 4×4×4 k-mesh): 34 s on 16 vCPUs (Intel Xeon).", "r²SCAN single point with independent-particle optics (10 atoms, 5×5×5 k-mesh, 94 bands, k·p interpolation between the k-points): 63 s on 4 vCPUs (Intel Xeon).", "r²SCAN single point with independent-particle optics (10 atoms, 5×5×5 k-mesh, 1 k-point for the optics, 29 empty bands): 22 s on 4 vCPUs (Intel Xeon).", "Together these used 15 vCPU-minutes."]}}